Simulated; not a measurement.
{"formula": "CsAg2CrCl8", "space_group": "P-1", "property": "refractive index and optical absorption", "method": {"name": "r²SCAN+U+rVV10 by independent particles, moved to HSE06's gap, without excitons, local fields, phonons or spin–orbit coupling", "program": "dft", "known_error": "We have no test on magnets, and in our tests on 54 other crystals with direct gaps over 1.2 eV, it missed the refractive index measured below the gap by 3% on average."}, "notes": ["HSE06 can hold up moments and open a false gap in a compound that is really a metal, as many with one d electron or a mixed valence are.", "The onsets share the error of HSE06's gap. In our tests on 44 magnetic insulators of 3d metals, HSE06 missed the measured gap, mostly an edge of absorption, by 0.7 eV on average, and was usually too wide.", "The remaining notes are on the crystal's structure and ground state.", "r²SCAN+U+rVV10 can choose the wrong magnetic order, or give one to a crystal that really has none."], "caution": "Some of these results are doubtful; see the notes after them.", "structure": {"cell": {"a": 6.281, "b": 6.529, "c": 8.117, "alpha": 75.84, "beta": 83.5, "gamma": 90.8}, "sites": [["Cs", "1a", 0, 0, 0], ["Ag", "2i", 0.4203, 0.496, 0.2179], ["Cr", "1g", 0, 0.5, 0.5], ["Cl", "2i", 0.1111, 0.5207, 0.7632], ["Cl", "2i", 0.25, 0.2386, 0.4766], ["Cl", "2i", 0.2678, 0.7612, 0.3583], ["Cl", "2i", 0.4912, 0.2297, 0.0541]], "relaxed_in": "r²SCAN+U+rVV10 (U = 1 eV on Cr)", "starting_structure": "a calculated one from the Alexandria database"}, "values": {"refractive_index_at_long_wavelengths": 2.13, "electronic_permittivity": 4.62, "refractive_index_at_589_nm": 1.8, "refractive_index_at_589_nm_by_polarisation": {"at 14° from b": 1.23, "at 20° from a": 1.85, "at 37° from c": 2.31}, "birefringence_at_long_wavelengths": 0.661, "birefringence_at_589_nm": 1.079, "abbe_number": null, "onset_of_direct_absorption_at_1_per_μm_eV": 1.45, "onset_above_band_gap_eV": 0.02, "onset_of_direct_absorption_at_10_per_μm_eV": 1.47, "direct_absorption_at_589_nm_per_μm": 7.8, "efficiency_of_an_ideal_solar_cell_0.5_μm_thick_by_direct_absorption_percent": 31.9}, "ground_state": {"method": "r²SCAN+U+rVV10", "program": "dft", "energy_above_hull_meV_per_atom": 58, "magnetic_order": "antiferromagnetic"}, "notes_on_the_results": {"notes": ["Every transition is moved up by 0.96 eV, which makes the least direct gap 1.45 eV, as in HSE06. The band gap in HSE06 is 1.43 eV, and without phonons nothing is absorbed between the two.", "The transition across r²SCAN+U+rVV10's least direct gap is weak: its Kane energy 2|p|²/m is 0.06 eV, as a mean over polarisations. No transition at that point up to 3.0 eV higher has a mean Kane energy of 1 eV. But absorption is strong just above that gap, so the transition across the least direct gap doesn't describe the edge.", "Some polarisation reaches 1 per μm at 1.45 eV, and at 2.41 eV all of them do, a spread of 0.96 eV. The first polarisation lies at 19° from b and the last at 29° from a, 85° apart.", "Up to 8 eV, the mean ε₂, smoothed by 0.1 eV, has 6 peaks, of which the lowest in energy and the most prominent are 3.8 at 1.7 eV, 2.7 at 3.1 eV, 2.7 at 3.6 eV and 2.1 at 6.0 eV.", "Light of 589 nm lies above the direct gap, so the index there is the real part of a complex one, which we haven't tested and which can change fast with the wavelength. The mean index rises by 0.3696 from 656 to 486 nm, for an Abbe number of 2.2, which doesn't count, since the crystal absorbs at or near those wavelengths.", "The mean indices, the absorption, its onsets and the efficiency are from n and k averaged over the three principal polarisations, whose permittivities are the eigenvalues of the complex tensor. The electronic permittivity is the mean of those eigenvalues in the static limit, and so needn't be the mean index squared. At 589 nm the three polarisations have indices of 1.23, 1.85 and 2.31, and coefficients 4πk/λ of 20, 0.40 and 3.2 per μm. The onsets that are given for single polarisations are for linear ones, which needn't be these. Where the polarisations differ much, a real film or powder can be far from their mean, depending on its grains' size and orientation.", "Sunlight (AM1.5G) offers 31.7 mA/cm² above the band gap of 1.43 eV, of which a film 500 nm thick on a mirror, with no reflection at its front, absorbs 30.7. With only the radiative loss of a perfect absorber with that gap, a film's efficiency would be 31.9%. That is as uncertain as the absorption near the edge.", "The shift exceeds the gap that it corrects, so the strength of the absorption near the edge is uncertain. Where that absorption is strong, the index is uncertain too, even at long wavelengths. In a magnet one shift for all transitions is crude, and those within an ion's own shell, which colour many such crystals, are missing.", "The remaining notes are on the crystal's structure and ground state.", "The crystal has moments on Ag, which has no U, and in our tests on such compounds the gap in r²SCAN+U+rVV10 was typically a third of HSE06's."]}, "run_times": {"this_property": ["HSE06 single point with band energies (24 atoms, 18 k-points, bands at 9 k-points, spin-polarised): 1.9 min on 32 vCPUs (Intel Xeon).", "r²SCAN+U+rVV10 single point with independent-particle optics (24 atoms, 64 k-points, 242 bands, k·p interpolation between the k-points, spin-polarised): 3.1 min on 16 vCPUs (Intel Xeon).", "r²SCAN+U+rVV10 single point with independent-particle optics (24 atoms, 64 k-points, 1 k-point for the optics, 41 empty bands, spin-polarised): 3.2 min on 16 vCPUs (Intel Xeon).", "Together these used 2.7 vCPU-hours."]}}